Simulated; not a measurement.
{"formula": "SrY8", "space_group": "Fmmm", "property": "relaxed structure and formation energy", "method": {"name": "r²SCAN", "program": "dft", "known_error": "On alloys and other crystals with few anions or none in our tests, it missed measured formation enthalpies by 0.05 eV per atom and volumes by 1.5% on average. Its competing phases and elements may have used any of our builds. Put on one zero, their energies agreed within 0.13 meV per atom in nine of ten, but about one magnetic run in fifty ended in another state."}, "notes": ["A learned potential took the relaxation's first steps, and DFT finished it. No distortion of lower symmetry was looked for, except any that an order of spins or orbitals brings, so the crystal may be unstable against one.", "The hull is built from a list of measured and predicted phases of these elements, in the same method. Most of those were relaxed by a learned potential and then loosely by DFT, which in a few left the potential's cell as it was.", "In our tests the cohesive energies of 22 transition metals missed by 0.4 eV per atom on average, and a compound carries its elements' errors in proportion.", "The states at the Fermi level are averaged over about 0.1 eV.", "A label such as Y1 counts that element's sites, in the structure's order.", "Our list of phases has no other structure of this formula, so none was compared.", "r²SCAN can give a metal moments that are too large, or that the real one lacks, and can choose the wrong order."], "values": {"formation_energy_eV_per_atom": 0.115, "energy_above_hull_meV_per_atom": 115, "cohesive_energy_eV_per_atom": 3.75, "band_gap_eV": 0.0, "states_at_fermi_level_per_eV_per_atom": 1.06, "unenhanced_sommerfeld_coefficient_mJ_per_K2_per_mol_of_atoms": 2.5, "density_g_per_cm3": 4.18, "volume_Å3_per_atom": 35.23, "magnetic_order": "ferromagnetic", "kind_of_order_is_decided_in_this_method": true, "net_moment_μB_per_formula_unit": 0.93, "dimensions_of_bonding": 3, "is_polar": false, "nearest_neighbours_Å": {"Y–Y": 3.46, "Sr–Y": 3.7}, "neighbours": {"Sr": "12 Y (4 at 3.70, 4 at 3.73 and 4 at 3.89 Å) [cuboctahedron]", "Y1": "10 Y at 3.46 to 3.84 Å and 2 Sr at 3.70 Å [cuboctahedron]", "Y2": "10 Y (4 at 3.58, 4 at 3.67 and 2 at 3.84 Å) and 2 Sr at 3.89 Å [cuboctahedron]", "Y3": "11 Y at 3.50 to 3.81 Å and 1 Sr at 3.73 Å [cuboctahedron]"}, "lowest_mixture_of_other_formulas": [{"formula": "Y", "share_of_atoms": 0.889}, {"formula": "Sr", "share_of_atoms": 0.111}], "energy_above_that_mixture_meV_per_atom": 115}, "structure": {"cell": {"a": 5.299, "b": 14.756, "c": 16.218}, "sites": [["Sr", "4a", 0, 0, 0], ["Y", "8h", 0, 0.3254, 0], ["Y", "8i", 0, 0, 0.3242], ["Y", "16m", 0, 0.1719, 0.1688]], "relaxed_in": "r²SCAN", "before_relaxation": {"source": "a calculated one from the Alexandria database", "space_group": "I4/mmm", "cell": {"a": 10.904, "c": 5.13}, "sites": [["Sr", "2a", 0, 0, 0], ["Y", "8h", 0.3259, 0.3259, 0], ["Y", "8i", 0.34, 0, 0]]}}, "notes_on_the_results": {"notes": ["The crystal's relaxation began in space group I4/mmm with 9 atoms in the primitive cell, and didn't keep that symmetry.", "The formation energy is relative to fcc Sr (ferromagnetic in r²SCAN, unlike the real metal; the moments lower that metal by about 8 meV per Sr atom) and hcp Y (ferromagnetic in r²SCAN, unlike the real metal; the moments lower that metal by about 40 meV per Y atom)."]}, "run_times": {"relaxation_and_ground_state": ["The learned potential PET-MAD, first guess at the structure, which DFT may not use (9 atoms): 8 s on 4 vCPUs (AMD EPYC).", "r²SCAN single point, 7 runs (9 atoms): from 9 s (160 k-points, light settings) to 2.1 min (160 k-points, spin-polarised, light settings) on 4 vCPUs, summing to 5.5 min.", "r²SCAN single point, 8 runs (18 atoms, spin-polarised, light settings): from 20 s (80 k-points) to 81 s (96 k-points) on 16 vCPUs (AMD EPYC), summing to 6.5 min.", "r²SCAN relaxation, 7 runs (spin-polarised): from 16 s (9 atoms, 320 k-points, 2 steps) to 67 s (18 atoms, 80 k-points, 6 steps) on 16 vCPUs (AMD EPYC), summing to 4.0 min.", "r²SCAN single point with band energies (9 atoms, 320 k-points, bands at 121 k-points, spin-polarised): 33 s on 16 vCPUs (AMD EPYC).", "Together these used 3.3 vCPU-hours."]}}